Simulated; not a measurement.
{"formula": "CrNb2Se4", "space_group": "C2/m", "property": "magnetic moments under pressure", "method": {"name": "r²SCAN, from cells of slightly less and more volume with the shape and atoms relaxed, at 0 K", "program": "dft", "known_error": "In our tests of r²SCAN on three strongly magnetic metals, the net moment's fall with pressure was within 12% of the measured one in two of them, but three times too small in YFe₂, and in 29 crystals whose d ln m/d ln V was 1 or more, another meta-GGA found no magnetic order in half, and typically differed by a factor of two in the rest."}, "notes": ["The remaining notes are on the crystal's structure and ground state.", "Without a U, r²SCAN can turn an insulating sulfide or selenide with moments into a metal, as r²SCAN did GaV₄S₈ in our tests, though most such metals had no gap in HSE06 either.", "r²SCAN can give a metal moments that are too large, or that the real one lacks, and can choose the wrong order.", "r²SCAN puts the magnetic metals Cr, Fe and Co too low in energy beside many of their compounds, so this crystal's energy above the hull may be too high."], "structure": {"cell": {"a": 13.767, "b": 3.517, "c": 6.366, "beta": 115.23}, "sites": [["Cr", "2a", 0, 0, 0], ["Nb", "4i", 0.2568, 0, 0.3232], ["Se", "4i", 0.1023, 0, 0.4503], ["Se", "4i", 0.3635, 0, 0.0197]], "relaxed_in": "r²SCAN", "starting_structure": "a measured one from the Crystallography Open Database"}, "values": {"log_moment_slope_with_log_volume": 0.64, "hydrostatic_bulk_modulus_GPa": 79.6}, "ground_state": {"method": "r²SCAN", "program": "dft", "energy_above_hull_meV_per_atom": 19, "magnetic_order": "antiferromagnetic"}, "notes_on_the_results": {"notes": ["With 2% less and more volume (steps of 0.02 in ln V), and the shape and atoms relaxed, in the same magnetic order, the pressure changes by +1.68 and −1.50 GPa, which is a bulk modulus of 79.6 GPa. Each 1% of volume changes a by 0.40%, b by 0.28% and c by 0.33%, and the angles too.", "The integral of the spin density's size, which is 0.59 μB per atom, changes by −1.31% when squeezed and by +1.26% when stretched, so d ln m/d ln V is 0.64."]}, "run_times": {"this_property": ["r²SCAN relaxation in a fixed cell, 9 runs (14 atoms, 400 k-points, spin-polarised): from 45 s (3 steps) to 77 s (5 steps) on 16 vCPUs (AMD EPYC), summing to 8.8 min."]}}